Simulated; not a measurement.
{"material": "amorphous Ta₅₁Zr₄₉ oxide", "family": "amorphous high-κ oxides", "design": {"base": "Zr", "second": "Ta", "second_percent": 51, "third": null, "third_percent": 0, "fourth": null, "fourth_percent": 0, "nitrogen": 0}, "nominal_atomic_percent": {"O": 69.28, "Ta": 15.67, "Zr": 15.05}, "method": "One cell of this glass, which learned potentials quenched from the melt and DFT then relaxed. One cell's values scatter about the glass's. Springs kept the hot anions from pairing. So fast a quench leaves more disorder than a real glass has, and the composition may really crystallise or unmix. VASP then calculated the cells in r²SCAN+rVV10 at one k-point, without spin. A cell counts as relaxed if no force is over 0.15 eV/Å. A learned potential proposes how the ions follow a strain or a field, and directions in which it slides are pinned. That can leave one cell's modulus a fifth too high. The moduli are Voigt's averages, an upper bound. Neighbours are counted within 1.32 times the cation's usual distance to its three nearest anions, and their means are over the cations. The mean bond length averages each kind of bond's median. The formation energy is from the elements' crystals and molecules, whose runs had their own cutoff and k-meshes, with no correction. The electrons' responses are plain r²SCAN's. The spectrum is of independent electrons on a finer mesh, with the empty bands raised by HSE06's shift. Tauc's line is fitted where α is 30,000 to 200,000 per cm, and no gap is given where it ends well below the cells' lowest transitions. The index is at 633 nm, from ε∞ in a finite field, with that spectrum's dispersion.", "check_against_measurements": {"summary": "Against measurements on dense films and bulk glasses of oxides and oxynitrides, this method's mean error, and its root-mean-square error in a change, were: density 1% low and 5% (45 cases); Young's modulus 18% low and 21% (29 cases); index 1% high and 3% (34 cases); dielectric constant κ 3% low and 37% (76 cases); Tauc gap 13% low and 23% (31 cases, and 1 with no value). Over amorphous materials of all sorts, they were 1% high and 2% for 50 bond lengths, and 1% high and 13% for 53 coordination numbers. No formation energy or thermal conductivity was compared.", "properties": {"density": {"bar": "met", "least_change_taken_as_resolved": "12%"}, "Young's modulus": {"bar": "missed, with an error in a change of 21% (23% among films), against a bar of 11% and 64% for predicting no change", "least_change_taken_as_resolved": "26%"}, "refractive index": {"bar": "missed, with an error in a change of 4.1% among films, against a bar of 3.5% and 19% for predicting no change", "least_change_taken_as_resolved": "7%"}, "dielectric constant κ": {"bar": "missed, with an error in a change of 37% (45% among films), against a bar of 15% and 90% for predicting no change", "least_change_taken_as_resolved": "57%"}, "Tauc gap": {"bar": "missed, with an error in a change of 23%, against a bar of 9% and 39% for predicting no change", "least_change_taken_as_resolved": "26%"}, "mean bond length": {"bar": "missed, with an error in a change of 2.7% among films, against a bar of 2% and 22% for predicting no change", "least_change_taken_as_resolved": "4%"}, "mean coordination number": {"bar": "missed, with an error in a change of 13% (15% among films), against a bar of 10% and 69% for predicting no change", "least_change_taken_as_resolved": "17%"}}}, "known_limit": "In the comparison with measurements, five of nine films with much La or Zr had a calculated κ of 1.6 to 1.8 times the measured one, though two of LaLuO₃ had a third too little. So a rise in κ that comes from adding either may not be real.", "atoms_in_the_cell": {"O": 70, "Ta": 16, "Zr": 15}, "density_g_per_cm3": 6.778, "youngs_modulus_gpa": 112.281, "mean_coordination": 6.258, "mean_bond_length_angstrom": 2.055, "formation_energy_ev_per_atom": -3.311, "static_dielectric_constant": 20.674, "refractive_index": 2.152, "tauc_gap_ev": 4.67, "bulk_modulus_gpa": 98.184, "shear_modulus_gpa": 42.875, "electronic_dielectric_constant": 4.453, "hse06_gap_between_levels_at_gamma_ev": 4.707, "failures": [], "structure_from_the_learned_potential": {"cubic_cell_side_angstrom": 11.038, "positions_angstrom": {"O": [[6.981, 7.121, 4.985], [7.404, 3.792, 8.049], [10.643, 6.211, 7.346], [3.539, 10.025, 3.285], [2.14, 0.558, 1.665], [9.688, 3.28, 3.8], [10.247, 7.769, 1.445], [8.007, 2.228, 0.917], [10.951, 6.395, 4.704], [5.421, 4.53, 9.736], [3.336, 2.008, 3.357], [6.439, 10.161, 4.642], [5.038, 7.661, 3.256], [10.735, 0.049, 7.303], [2.291, 9.217, 7.768], [1.603, 9.78, 10.658], [3.241, 1.9, 10.554], [8.775, 1.468, 9.229], [3.837, 3.238, 5.319], [6.539, 5.744, 1.256], [1.708, 1.412, 5.757], [1.165, 3.859, 4.36], [5.155, 6.068, 7.158], [1.132, 6.848, 10.72], [8.365, 4.483, 10.896], [0.281, 3.848, 6.63], [0.338, 1.398, 3.57], [10.539, 1.975, 1.138], [8.786, 8.753, 3.619], [5.281, 8.266, 0.437], [5.377, 2.735, 1.481], [4.28, 8.173, 5.7], [6.74, 6.742, 9.732], [1.688, 5.54, 2.65], [6.351, 2.0, 10.117], [8.938, 6.066, 2.937], [9.148, 8.313, 6.192], [9.286, 0.556, 4.663], [7.888, 8.218, 0.665], [8.231, 8.841, 8.868], [6.94, 10.506, 10.338], [2.389, 0.903, 8.054], [2.722, 3.603, 1.619], [1.691, 4.083, 10.297], [7.911, 10.944, 7.284], [8.106, 6.15, 7.713], [9.065, 2.679, 6.357], [8.75, 5.096, 5.421], [10.745, 5.007, 1.127], [7.89, 10.911, 1.858], [2.756, 3.36, 7.812], [10.52, 10.55, 2.216], [2.208, 6.573, 7.496], [4.484, 5.161, 3.023], [3.466, 6.126, 0.758], [9.591, 6.709, 9.926], [5.446, 8.827, 8.498], [3.04, 5.622, 5.021], [10.319, 3.865, 9.105], [10.885, 8.798, 8.626], [5.012, 1.668, 7.792], [6.267, 4.561, 4.851], [7.463, 2.267, 3.391], [4.931, 0.31, 1.213], [0.433, 1.469, 9.865], [3.848, 0.086, 5.737], [1.332, 9.982, 5.136], [3.341, 7.773, 9.614], [6.666, 2.096, 5.951], [9.804, 10.28, 10.827]], "Ta": [[1.444, 10.661, 6.866], [7.638, 3.29, 4.907], [8.781, 6.919, 4.756], [6.486, 8.637, 9.993], [2.998, 4.084, 3.622], [3.667, 1.807, 1.427], [1.578, 8.307, 9.608], [5.001, 6.795, 1.589], [4.627, 9.739, 4.71], [6.643, 0.793, 0.595], [1.687, 5.329, 0.701], [9.178, 9.224, 1.774], [9.509, 7.452, 8.256], [6.406, 5.424, 8.411], [1.988, 2.478, 9.341], [3.581, 2.015, 6.685]], "Zr": [[1.241, 5.566, 6.09], [8.284, 10.117, 5.415], [0.467, 0.191, 0.538], [10.756, 5.008, 3.203], [10.847, 2.308, 5.317], [2.019, 0.384, 3.803], [5.102, 6.182, 4.803], [9.252, 1.404, 2.69], [9.604, 2.801, 10.566], [9.376, 10.592, 8.864], [7.029, 1.718, 7.908], [9.465, 4.419, 7.446], [6.478, 3.819, 0.244], [3.841, 7.693, 7.677], [8.842, 6.335, 0.738]]}}, "structure_relaxed_by_dft": {"cubic_cell_side_angstrom": 10.966, "positions_angstrom": {"O": [[6.919, 7.12, 4.979], [7.264, 4.05, 8.014], [10.523, 6.345, 7.149], [3.227, 9.727, 3.247], [2.113, 0.464, 1.669], [9.575, 3.246, 3.851], [10.342, 7.709, 1.406], [8.099, 2.178, 0.841], [10.855, 6.322, 4.647], [5.438, 4.813, 9.8], [3.265, 1.918, 3.361], [6.289, 10.105, 4.471], [4.891, 7.666, 3.37], [10.58, 0.607, 7.049], [2.194, 8.93, 7.681], [1.333, 9.511, 10.514], [3.267, 1.713, 10.504], [8.836, 1.884, 9.095], [3.84, 3.186, 5.275], [6.262, 5.601, 1.453], [1.715, 1.331, 5.761], [1.11, 3.822, 4.478], [5.045, 5.838, 7.06], [1.156, 6.504, 10.616], [8.363, 4.524, 0.335], [0.173, 3.78, 6.819], [0.284, 1.386, 3.653], [10.62, 2.003, 1.123], [8.704, 8.725, 3.56], [5.374, 8.083, 0.479], [5.433, 2.561, 1.398], [4.27, 8.123, 5.848], [7.478, 6.558, 9.952], [1.634, 5.358, 2.608], [6.366, 2.045, 10.019], [8.876, 6.034, 2.933], [9.121, 8.493, 6.003], [9.107, 0.636, 4.628], [8.053, 8.177, 0.581], [8.201, 8.982, 8.744], [6.689, 10.38, 10.296], [2.447, 0.629, 7.978], [2.799, 3.477, 1.598], [1.444, 3.72, 10.216], [7.843, 0.098, 7.26], [8.053, 6.435, 7.571], [8.83, 2.74, 6.401], [8.655, 5.081, 5.427], [10.698, 4.817, 1.068], [7.892, 10.817, 1.797], [2.791, 3.125, 7.712], [10.525, 10.496, 2.191], [2.122, 6.309, 7.684], [4.31, 5.168, 3.087], [3.446, 5.944, 0.69], [10.239, 7.485, 9.541], [5.68, 7.702, 8.665], [2.949, 5.57, 5.078], [9.842, 4.705, 9.367], [10.826, 9.339, 8.037], [4.996, 1.44, 7.756], [6.252, 4.574, 4.625], [7.395, 2.232, 3.292], [4.95, 0.186, 1.359], [0.4, 1.285, 9.616], [3.813, 0.003, 5.485], [1.137, 9.85, 5.186], [3.177, 7.762, 9.642], [6.447, 2.19, 5.877], [9.678, 10.362, 10.694]], "Ta": [[1.221, 10.459, 6.922], [7.564, 3.275, 4.814], [8.708, 6.87, 4.607], [6.728, 8.451, 10.144], [2.922, 3.982, 3.664], [3.662, 1.635, 1.464], [1.343, 8.066, 9.418], [4.833, 6.69, 1.678], [4.536, 9.427, 4.502], [6.607, 0.826, 0.616], [1.741, 5.036, 0.664], [9.219, 9.152, 1.789], [9.408, 7.78, 7.804], [6.372, 5.718, 8.463], [2.066, 2.217, 9.195], [3.658, 1.788, 6.511]], "Zr": [[1.185, 5.444, 6.119], [8.051, 10.193, 5.365], [0.489, 0.17, 0.452], [10.636, 4.924, 3.194], [10.706, 2.158, 5.482], [1.942, 0.28, 3.848], [5.043, 6.107, 4.903], [9.244, 1.427, 2.64], [9.661, 3.065, 10.632], [9.394, 10.91, 8.753], [6.966, 1.933, 7.853], [9.297, 4.558, 7.42], [6.478, 3.884, 0.319], [3.743, 7.454, 7.757], [9.412, 6.344, 0.082]]}}, "run_times": ["melt and quench on the learned potential PET-MAD-S 1.6 (with VASP's single points, to correct its pressure), 6 runs (101 to 104 atoms): 6,889 to 23,918 s each on 4 vCPUs (AMD EPYC).", "r²SCAN+rVV10 relaxation in VASP, 6 runs (101 to 104 atoms): 391 to 1,819 s each on 16 vCPUs (AMD EPYC, Intel Xeon).", "r²SCAN response to a field in VASP, 4 runs (101 to 104 atoms): 2,574 to 5,003 s each on 16 vCPUs (AMD EPYC).", "r²SCAN+rVV10 force constants in VASP, 4 runs (101 to 104 atoms): 647 to 906 s each on 16 vCPUs (AMD EPYC).", "r²SCAN+rVV10 elastic constants in VASP, 6 runs (101 to 104 atoms): 787 to 1,692 s each on 16 vCPUs (AMD EPYC, Intel Xeon).", "HSE06 levels in VASP, 4 runs (101 to 104 atoms): 177 to 299 s each on 16 vCPUs (AMD EPYC, Intel Xeon).", "r²SCAN optical spectrum in VASP, 4 runs (101 to 104 atoms): 680 to 1,170 s each on 16 vCPUs (AMD EPYC)."]}